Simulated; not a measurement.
{"formula": "NbCoNiPt", "space_group": "Pmmm", "property": "Bader charges", "method": {"name": "r²SCAN, with Bader's analysis of the density", "program": "our DFT code", "known_error": "In our tests on over 100 crystals, our DFT code's and VASP's mean charges of an element differed by 0.01 e in the median, and by about 0.3 e at most, in perchlorates, where our DFT code's match a calculation with all the electrons."}, "notes": ["A Bader charge is not an oxidation state: in a salt it's usually smaller, and in an alloy it also counts how the atoms share the space.", "Our own script averages the atoms' charges, and gives any maximum of the density on a bond between two like atoms of a non-metal or metalloid to those atoms.", "Electrons between the atoms, as in an electride, count as an atom's unless the density has a maximum there.", "The values leave out spin–orbit coupling.", "The remaining notes are on the crystal's structure and ground state.", "r²SCAN puts the magnetic metals Cr, Fe and Co too low in energy beside many of their compounds, so one that has been made can seem unstable, most of all where that element is among its competing phases.", "r²SCAN can give a metal moments that are too large, or that the real one lacks, and can choose the wrong order."], "values": {"mean_charges_e": {"Nb": 1.4, "Co": -0.08, "Ni": -0.2, "Pt": -1.12}, "mean_basin_volumes_Å3": {"Nb": 12.2, "Co": 11.4, "Ni": 11.5, "Pt": 18.1}}, "structure": {"cell": {"a": 3.639, "b": 3.767, "c": 3.879}, "sites": [["Nb", "1a", 0, 0, 0], ["Co", "1f", 0.5, 0.5, 0], ["Ni", "1d", 0.5, 0, 0.5], ["Pt", "1g", 0, 0.5, 0.5]], "relaxed_in": "r²SCAN", "starting_structure": "a calculated one from the Alexandria database"}, "ground_state": {"method": "r²SCAN", "program": "our DFT code", "energy_above_hull_meV_per_atom": 82, "magnetic_order": "antiferromagnetic"}, "run_times": {"this_property": ["Our DFT code, r²SCAN single point with Bader charges (8 atoms, 900 k-points, spin-polarised): 29 s on 16 vCPUs (AMD EPYC)."]}}